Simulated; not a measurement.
{"formula": "CaNbIr", "space_group": "P4/nmm", "property": "orbital make-up of the electronic states", "method": {"name": "r²SCAN, with Löwdin's projections of the states", "program": "our DFT code", "known_error": "In our tests on 61 crystals, our DFT code and VASP agreed within 0.05 eV on a centre and 1 point on a share nine times in ten, but another choice of orbitals often changes a share by 10 to 60% of itself, and typically moves a centre by 0.1 eV, or by 0.3 for an early metal's d and 0.7 for a metal's p."}, "notes": ["Our DFT code projects the states on free atoms' orbitals, made orthogonal by Löwdin's method, and our own script averages over energy, so counts and shares are approximate.", "A shell's centre is the mean energy of the middle 80% of its filled states, over all its element's atoms, and its marks are the means around their 10% and 90% points. Its count includes its share of the bonds, so a formally empty shell has one too.", "Energies are from the Fermi level, and states are counted down to −12 eV, or −17 for Nb 4d. A shell may have gaps between its marks, so its centre is a mean and needn't be a level. Weight in a distant band can pull a mark far out, and the centre too.", "Densities of states are of both spins, and are converged to about 5%, except beside narrow peaks and in dips. Those at the Fermi level are averaged over about 0.1 eV, so beside a steep edge they take in its tail.", "The rest of the states lies in shells that aren't named, such as most elements' outer s, or in no orbital, as between the atoms. Most metals' empty p shells aren't projected on, so their neighbours' counts and shares take in part of that weight.", "The empty d shell of Ca is projected on for the shares, and not for the counts.", "The d shell of Ca is wide enough to take in part of the neighbours' states, so its weight at the Fermi level can be too high.", "These states are calculated without spin–orbit coupling, which would split Ir 5d."], "structure": {"origin_choice": 2, "cell": {"a": 4.516, "c": 6.888}, "sites": [["Ca", "2c", 0.25, 0.25, 0.3638], ["Nb", "2a", 0.75, 0.25, 0], ["Ir", "2c", 0.25, 0.25, 0.825]], "relaxed_in": "r²SCAN", "starting_structure": "a calculated one from the Alexandria database"}, "values": {"filled_shells": {"Nb 4d": {"electrons_per_atom": 4.4, "centre_eV": -2.74, "lower_mark_eV": -4.6, "upper_mark_eV": -0.4}, "Ir 5d": {"electrons_per_atom": 8.0, "centre_eV": -3.3, "lower_mark_eV": -4.4, "upper_mark_eV": -2.0}}, "states_at_the_fermi_level_per_eV_per_atom": 0.7, "mean_states_per_eV_per_atom_in_ranges_from_the_fermi_level": {"−1.5 to 0 eV": 0.62, "−0.3 to 0 eV": 0.74, "0 to 0.3 eV": 0.71, "0 to 1.5 eV": 0.64}, "shares_at_the_fermi_level_percent": {"Nb 4d": 40, "Ca 3d": 19, "Ir 5d": 12, "the rest": 28}, "states_at_the_fermi_level_per_eV_per_atom_of_its_element": {"Ca 3d": 0.4, "Nb 4d": 0.85, "Ir 5d": 0.26}}, "ground_state": {"method": "r²SCAN", "program": "our DFT code", "energy_above_hull_meV_per_atom": 16, "magnetic_order": "none"}, "notes_on_the_results": {"notes": ["Within 1.5 eV of the Fermi level the density of states, per eV and atom and averaged over about 0.1 eV, is highest (1.58) at the upper end of that range. Within 1.5 eV of the Fermi level it is lowest (0.32) at +0.95 eV."]}, "run_times": {"this_property": ["Our DFT code, r²SCAN single point with density of states, 2 runs (6 atoms, 320 k-points, 2,250-point k-mesh for the density of states): 28 to 36 s each on 4 vCPUs (AMD EPYC).", "Of these, the runs added for the analysis of the shells (methods run: r²SCAN) used 1.9 vCPU-minutes.", "Of these, the runs added for the analysis of the Fermi level (methods run: r²SCAN) used 2.4 vCPU-minutes.", "A calculation may also rest on runs that weren't added for it."]}}